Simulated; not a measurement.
{"material": "amorphous SiO₂/largely crystalline HfO₂ with an oxide layer of 75% Sm and 25% Al", "family": "dipole layers between amorphous silica and largely crystalline hafnia", "design": {"dopant": "Sm", "codopant": "Al", "share": 25}, "added_cations_1e14_per_cm2": {"Al": 1.81, "Sm": 5.44}, "method": "Learned potentials made this structure. NEP89 quenched the two films, and PET-MAD relaxed them, and then, with every mass set to 25 u, melted the middle of the stack at 5000 K, held it at 3200 K for 4.5 ps, cooled it to 1400 K in 9 ps and then to 100 K, and relaxed it. r²SCAN in our DFT code at 500 eV (PAW, Γ point, dipole correction) then relaxed it for up to 12 steps, towards 0.12 eV/Å. Atoms tagged 0 stayed where the potentials put them, and those tagged 2 moved as one body. The undoped stacks' and crystalline oxides' values were calculated beforehand in our DFT code, with the same PAW files. A threshold shift is the vacuum step of a blank, which is the same stack with a layer of HfO₂, less this stack's. The learned potential is poor for open 4f shells, so it melted Y in place of Sm, and only the DFT relaxation tells the two apart. There Sm is trivalent, with its 4f electrons held in the core, so their levels are left out of the gap.", "check_against_measurements": "This method missed its check: for six elements, differences between mean shifts were 0.32 V off, where 0.25 was allowed and predicting no change gives 0.44. That supports a large change's direction, and not its size. The other quantities are unchecked. Measured with Al alone, in other stacks: +40 mV for each 10¹⁴/cm² (Suarez-Segovia et al., IEEE Electron Device Letters), and +0.12 V for 0.56 nm of its oxide (Zheng et al., IEEE Transactions on Electron Devices, 2022). No measured shift was compared for Sm.", "limits": "There is no silicon channel, gate metal or fixed charge, and the layer was put at the interface by hand. The potentials have no explicit long-range electrostatics. PET-MAD's energies favour large dipoles more than r²SCAN's do, so it probably exaggerates differences between layers. The slab's free faces can set its gap. The melt's height is fixed by an assumed volume for each oxide, which the added thickness mostly repeats.", "note": "This is one small glass. Its step scatters from glass to glass by 0.6 to 1.2 V, depending on the layer, so only the mean of many is a prediction. A state's shares are as our DFT code divides it among the atoms, and another division would give other shares.", "caution": "Some of these results are doubtful; see the notes after them.", "zero_of_the_shifts": "The blank only adds HfO₂ to HfO₂, which should shift nothing, yet its vacuum step lies 0.26 ± 0.05 V from that of the stack with no layer, for an unknown cause. So the zero of these shifts is unsure by about that much, and those from the blank were mostly more negative than the measured ones.", "threshold_shift_of_all_cells_V": {"mean": -0.41, "standard_error": 0.08, "cells": 128, "mean_from_the_stack_with_no_layer": -0.145}, "r2SCAN": {"vacuum_step_hafnia_less_silica_eV": 1.105, "slab_gap_eV": 2.802, "highest_filled_state_shares": {"O": 0.96, "Si": 0.0, "Hf": 0.04, "Sm": 0.0, "Al": 0.0}, "lowest_empty_state_shares": {"O": 0.66, "Si": 0.31, "Hf": 0.0, "Sm": 0.02, "Al": 0.0}, "threshold_shift_V": -2.474, "largest_force_left_eV_per_angstrom": 0.189, "dopants": {"Al": {"effective_coordination_number": 4.36, "oxygen_bond_angstrom": 1.805, "share_of_its_oxygens_on_Si": 0.11, "share_of_its_oxygens_on_Hf": 0.56}, "Sm": {"effective_coordination_number": 4.73, "oxygen_bond_angstrom": 2.282, "share_of_its_oxygens_on_Si": 0.38, "share_of_its_oxygens_on_Hf": 0.48}}, "Si_O_Si_bridges": 43, "oxygens_on_one_Si": 9, "O_O_bonds": 0}, "structure_from_the_learned_potentials": {"cell_angstrom": [10.5, 10.5, 29.0], "elements": "O O Si O O O O Si Si O O Si O O O Si O O Si Si Si O O Si O O O Si O O Si Si O O O O O Si Si O O O Si Si O O Si O O Si O O O O O O O O O Si O Si Si O O O O Si Si O O Si Hf O O O Hf Hf O O O Hf O Hf O Hf Hf O O Hf Hf O O O O Hf O O O O Hf Hf O Hf Hf O O O O O O O O O Hf Hf Hf Hf O O O O O Hf O O Hf O O O O Hf O O O Hf Hf O O O Hf O O O O Sm Sm O O O Sm Al Sm Al O O Sm Sm O O O O O O", "tags": "10001011101011000110110111110011001110110101000100010101111001010000100011221212111121222222212221121212211211221112122212211111111212221122122111111111111111111111", "positions_angstrom": [[5.279, 9.765, 10.207], [0.514, 7.755, 7.947], [7.578, 5.099, 5.985], [5.448, 2.96, 7.34], [10.195, 9.73, 10.414], [6.96, 9.418, 5.768], [9.947, 7.606, 12.003], [6.261, 2.56, 11.821], [2.568, 0.554, 9.33], [1.35, 4.02, 5.401], [2.572, 7.595, 18.346], [0.034, 3.964, 6.385], [1.219, 1.361, 9.097], [2.478, 1.586, 13.152], [3.249, 5.728, 5.631], [6.077, 6.374, 8.239], [7.47, 6.648, 5.412], [9.956, 6.13, 9.802], [10.413, 0.76, 9.905], [3.808, 7.034, 6.395], [8.538, 3.833, 13.076], [6.221, 1.796, 10.348], [5.039, 7.69, 5.567], [4.743, 2.718, 16.349], [1.195, 5.685, 11.784], [3.811, 2.638, 17.689], [5.192, 1.815, 12.784], [5.038, 4.97, 10.583], [6.71, 7.757, 7.672], [0.316, 5.029, 7.577], [5.864, 0.507, 9.501], [1.565, 0.718, 12.109], [4.504, 6.445, 7.769], [2.979, 3.756, 7.472], [7.37, 4.437, 14.019], [2.718, 0.332, 10.937], [9.162, 4.995, 12.093], [4.164, 3.02, 8.296], [10.14, 6.102, 11.429], [0.082, 7.266, 17.595], [4.05, 3.232, 5.148], [2.016, 6.151, 9.356], [5.555, 2.891, 5.733], [10.049, 9.235, 12.001], [9.461, 0.794, 8.579], [3.743, 1.508, 8.705], [9.966, 0.881, 7.05], [4.492, 6.976, 15.633], [0.534, 10.145, 6.737], [2.902, 4.169, 5.881], [2.411, 9.718, 8.477], [6.0, 6.058, 9.831], [6.595, 4.036, 5.221], [7.811, 2.593, 12.239], [0.008, 2.388, 6.773], [0.308, 1.508, 11.358], [4.161, 10.067, 13.688], [3.838, 5.711, 11.339], [2.672, 7.924, 11.335], [0.559, 6.25, 8.588], [9.084, 4.483, 5.82], [3.986, 1.183, 13.719], [1.488, 8.949, 7.391], [4.418, 3.866, 9.606], [8.576, 0.774, 6.24], [6.12, 1.372, 5.558], [6.996, 5.216, 7.521], [7.029, 0.372, 6.494], [2.403, 6.416, 10.93], [2.605, 8.134, 6.505], [6.599, 0.377, 8.119], [6.583, 7.89, 6.048], [1.622, 1.854, 18.104], [3.371, 9.072, 20.295], [6.451, 5.557, 23.843], [1.532, 0.309, 22.037], [4.278, 3.849, 19.646], [2.643, 9.056, 22.319], [9.808, 5.056, 16.179], [9.309, 3.807, 21.839], [1.04, 3.817, 18.453], [1.579, 5.758, 18.273], [8.178, 7.378, 18.07], [9.791, 3.714, 19.696], [4.009, 2.059, 23.808], [1.308, 9.082, 17.726], [0.056, 0.305, 23.425], [4.062, 0.31, 21.843], [9.257, 2.058, 23.799], [2.646, 2.058, 22.328], [7.893, 5.556, 22.316], [9.256, 5.561, 23.795], [6.452, 9.052, 23.844], [2.836, 2.117, 20.08], [1.2, 2.057, 23.852], [5.308, 0.303, 23.428], [4.059, 3.806, 21.844], [0.182, 9.001, 19.708], [0.213, 1.922, 19.811], [6.778, 3.804, 22.037], [3.986, 7.151, 19.748], [5.306, 7.304, 23.422], [1.269, 2.307, 16.232], [5.307, 3.805, 23.429], [7.895, 2.056, 22.321], [8.111, 5.592, 20.119], [6.058, 3.897, 18.567], [1.529, 3.807, 22.038], [8.149, 0.352, 18.14], [4.651, 4.192, 15.615], [9.306, 7.305, 21.832], [6.779, 0.305, 22.034], [0.076, 5.695, 19.72], [5.648, 0.086, 18.638], [6.839, 1.98, 18.724], [0.054, 3.806, 23.427], [6.973, 9.181, 18.146], [2.643, 5.558, 22.322], [1.199, 5.559, 23.846], [9.311, 0.31, 21.837], [7.222, 5.51, 16.694], [4.057, 7.304, 21.838], [6.452, 2.053, 23.848], [4.022, 0.449, 19.75], [8.174, 1.971, 20.253], [2.058, 5.48, 16.224], [9.55, 0.271, 19.638], [5.355, 2.091, 20.09], [2.025, 9.043, 15.941], [2.705, 5.518, 20.2], [3.84, 5.391, 18.102], [0.054, 7.306, 23.419], [8.069, 9.042, 20.115], [1.526, 7.307, 22.027], [4.009, 9.054, 23.794], [7.893, 9.055, 22.314], [6.69, 5.796, 18.736], [4.14, 1.602, 15.257], [6.777, 7.306, 22.026], [1.201, 9.053, 23.844], [9.492, 7.395, 19.698], [9.258, 9.057, 23.789], [4.007, 5.559, 23.799], [6.087, 7.942, 13.318], [8.378, 7.407, 15.176], [4.527, 8.708, 11.996], [8.16, 3.598, 16.075], [5.866, 4.12, 11.655], [5.635, 7.654, 18.645], [5.314, 5.594, 20.226], [0.907, 3.986, 15.169], [3.783, 5.557, 16.363], [7.572, 9.144, 14.349], [9.077, 6.613, 16.61], [0.253, 0.306, 17.896], [6.387, 9.323, 16.216], [6.384, 6.209, 14.777], [4.089, 9.119, 15.88], [9.592, 3.202, 14.104], [8.779, 9.839, 12.729], [2.824, 0.062, 18.119], [0.929, 9.858, 12.702], [8.589, 3.296, 18.166], [6.306, 2.258, 16.568]]}, "structure_after_r2SCAN": {"cell_angstrom": [10.5, 10.5, 29.0], "elements": "O O Si O O O O Si Si O O Si O O O Si O O Si Si Si O O Si O O O Si O O Si Si O O O O O Si Si O O O Si Si O O Si O O Si O O O O O O O O O Si O Si Si O O O O Si Si O O Si Hf O O O Hf Hf O O O Hf O Hf O Hf Hf O O Hf Hf O O O O Hf O O O O Hf Hf O Hf Hf O O O O O O O O O Hf Hf Hf Hf O O O O O Hf O O Hf O O O O Hf O O O Hf Hf O O O Hf O O O O Sm Sm O O O Sm Al Sm Al O O Sm Sm O O O O O O", "tags": "10001011101011000110110111110011001110110101000100010101111001010000100011221212111121222222212221121212211211221112122212211111111212221122122111111111111111111111", "positions_angstrom": [[5.163, 9.834, 10.179], [0.514, 7.755, 7.947], [7.578, 5.099, 5.985], [5.448, 2.96, 7.34], [10.386, 9.731, 10.334], [6.96, 9.418, 5.768], [9.978, 7.676, 11.969], [6.258, 2.626, 11.758], [2.568, 0.558, 9.326], [1.35, 4.02, 5.401], [2.547, 8.232, 18.044], [0.034, 3.964, 6.385], [1.237, 1.385, 9.04], [2.46, 1.739, 13.071], [3.249, 5.728, 5.631], [6.077, 6.374, 8.239], [7.47, 6.648, 5.412], [9.928, 6.196, 9.755], [10.45, 0.78, 9.874], [3.808, 7.034, 6.395], [8.492, 3.939, 12.969], [6.229, 1.851, 10.284], [5.039, 7.69, 5.567], [4.697, 3.254, 16.218], [1.103, 5.654, 11.763], [3.708, 3.186, 17.515], [5.174, 1.884, 12.684], [4.99, 5.011, 10.573], [6.71, 7.757, 7.672], [0.316, 5.029, 7.577], [5.846, 0.533, 9.498], [1.533, 0.827, 12.105], [4.504, 6.445, 7.769], [2.979, 3.756, 7.472], [7.346, 4.496, 13.952], [2.686, 0.379, 10.935], [8.989, 5.135, 11.948], [4.164, 3.02, 8.296], [10.071, 6.176, 11.384], [-0.03, 7.772, 17.368], [4.05, 3.232, 5.148], [1.999, 6.066, 9.334], [5.555, 2.891, 5.733], [10.104, 9.299, 11.928], [9.461, 0.794, 8.579], [3.743, 1.508, 8.705], [9.966, 0.881, 7.05], [4.488, 7.434, 15.493], [0.534, 10.145, 6.737], [2.902, 4.169, 5.881], [2.411, 9.718, 8.477], [5.963, 6.081, 9.818], [6.595, 4.036, 5.221], [7.808, 2.656, 12.159], [0.008, 2.388, 6.773], [0.292, 1.576, 11.296], [4.205, 10.344, 13.879], [3.756, 5.683, 11.339], [2.491, 7.905, 11.238], [0.559, 6.25, 8.588], [9.084, 4.483, 5.82], [3.963, 1.422, 13.729], [1.488, 8.949, 7.391], [4.399, 3.893, 9.585], [8.576, 0.774, 6.24], [6.12, 1.372, 5.558], [6.996, 5.216, 7.521], [7.029, 0.372, 6.494], [2.331, 6.376, 10.914], [2.605, 8.134, 6.505], [6.599, 0.377, 8.119], [6.583, 7.89, 6.048], [1.476, 2.431, 17.946], [3.236, 9.645, 20.12], [6.314, 6.146, 23.686], [1.395, 0.898, 21.88], [4.156, 4.431, 19.507], [2.506, 9.645, 22.162], [9.803, 5.595, 15.767], [9.172, 4.396, 21.682], [0.987, 4.416, 18.359], [1.488, 6.339, 18.085], [8.071, 7.956, 17.89], [9.762, 4.322, 19.62], [3.872, 2.648, 23.651], [1.089, 9.648, 17.498], [-0.081, 0.894, 23.268], [3.925, 0.898, 21.686], [9.12, 2.647, 23.642], [2.509, 2.647, 22.171], [7.756, 6.145, 22.158], [9.119, 6.15, 23.638], [6.315, 9.641, 23.687], [2.714, 2.713, 19.91], [1.063, 2.646, 23.694], [5.17, 0.892, 23.271], [3.922, 4.395, 21.687], [0.037, 9.571, 19.506], [0.118, 2.482, 19.651], [6.641, 4.393, 21.88], [3.876, 7.744, 19.591], [5.169, 7.893, 23.265], [0.968, 2.975, 16.118], [5.17, 4.394, 23.272], [7.758, 2.645, 22.164], [7.98, 6.224, 19.97], [5.934, 4.475, 18.43], [1.392, 4.396, 21.881], [8.02, 0.982, 17.987], [4.616, 4.727, 15.479], [9.169, 7.894, 21.675], [6.642, 0.894, 21.877], [-0.021, 6.309, 19.555], [5.471, 0.589, 18.453], [6.705, 2.568, 18.612], [-0.083, 4.395, 23.27], [6.913, 9.764, 17.997], [2.506, 6.147, 22.165], [1.062, 6.148, 23.688], [9.174, 0.899, 21.68], [7.355, 5.936, 16.589], [3.92, 7.893, 21.681], [6.314, 2.642, 23.691], [3.878, 1.025, 19.599], [8.048, 2.508, 20.114], [2.004, 6.024, 16.062], [9.422, 0.862, 19.493], [5.221, 2.65, 19.937], [1.908, 9.682, 15.776], [2.579, 6.162, 20.025], [3.726, 5.934, 17.959], [-0.083, 7.895, 23.262], [7.941, 9.635, 19.95], [1.389, 7.896, 21.87], [3.872, 9.643, 23.637], [7.756, 9.644, 22.157], [6.596, 6.364, 18.557], [4.057, 2.203, 15.104], [6.64, 7.895, 21.869], [1.064, 9.642, 23.687], [9.354, 7.961, 19.551], [9.121, 9.646, 23.632], [3.87, 6.148, 23.642], [6.025, 8.106, 13.016], [8.237, 7.85, 14.971], [4.241, 8.934, 12.104], [8.433, 3.828, 15.99], [5.856, 4.182, 11.617], [5.47, 8.242, 18.361], [5.21, 6.21, 20.044], [0.992, 4.555, 14.752], [3.721, 6.066, 16.227], [7.328, 9.569, 14.087], [8.942, 7.049, 16.405], [0.082, 0.896, 17.693], [6.377, 9.878, 16.096], [6.355, 6.43, 14.601], [4.02, 9.489, 16.331], [9.68, 3.4, 13.877], [8.8, 10.0, 12.459], [2.646, 0.629, 17.987], [0.948, 9.942, 12.69], [8.523, 3.936, 18.16], [6.243, 2.797, 16.47]]}, "notes_on_the_results": {"known_limit": "Where our DFT code holds a lanthanide's 4f shell in the core, it uses pslibrary's PAW files with an added f projector. That projector was set by agreement with VASP, so a repeat in VASP isn't wholly independent. "}, "run_times": ["melt and quench of 2 cells with the learned potential PET-MAD, 64 runs (164 atoms): 2,030 to 4,439 s each on 4 vCPUs (AMD EPYC, Intel Xeon).", "r²SCAN relaxation in our DFT code, 128 runs (164 atoms): 111 to 1,265 s each on 16 vCPUs (AMD EPYC, Intel Xeon).", "HSE06 single point in our DFT code, 4 runs (164 atoms): 467 to 897 s each on 16 vCPUs (AMD EPYC, Intel Xeon)."]}